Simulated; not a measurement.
{"formula": "Sr2InNbO6", "space_group": "P2_1/c", "property": "point defect", "of": {"defect": "N on O's site", "site": ["O", "4e", 0.1909, 0.206, 0.4646]}, "method": {"name": "r²SCAN supercell at one k-point, searched from several starting structures in PBEsol, relaxed in VASP, given its energies by single points in our DFT code, corrected for its size, and set against HSE06's band edges", "program": "VASP 6.6.1 for the supercells' structures, with our DFT code for their energies, our DFT code for the band edges and the permittivity, and pydefect 0.10.1 for the correction", "known_error": "Twenty-four acceptors' levels were 0.26 eV from measured ones on average, and mostly too deep; formation energies were 0.5 eV off for Schottky and Frenkel pairs, nearly all in halides, and a like calculation of neutral oxygen vacancies was 0.8 eV off. All those tests but the oxygen vacancies' had VASP's energies for the supercells, and not our DFT code's. The cells weren't relaxed again in our DFT code, which would usually change the energies only slightly. A capture's relaxation and emission peak are more sensitive to that."}, "notes": ["No charge more positive than +3 was calculated, though it may reach one, so a level may be missing, and the formation energy too high. Only the nearest neighbours are listed, so longer bonds may be left out. In such a compound of Nb, HSE06's gap may be too wide as well as too narrow, and the levels' depths err with it. The edges' error also passes into the formation energies of charged states, and of those with a shallow or localised carrier.", "The remaining notes are on the crystal's structure and ground state.", "In a wide-gap oxide of Ti, V, Nb, Ta, Mo or W, the gap in r²SCAN is typically 0 to 15% below the measured edge of absorption, by our tests."], "caution": "The crystal's structure or ground state is in some doubt; see the notes after the results.", "structure": {"cell": {"a": 5.734, "b": 5.769, "c": 9.947, "beta": 125.29}, "sites": [["Sr", "4e", 0.2435, 0.0303, 0.7496], ["In", "2a", 0, 0, 0], ["Nb", "2d", 0.5, 0, 0.5], ["O", "4e", 0.1909, 0.206, 0.4646], ["O", "4e", 0.2579, 0.7257, 0.4623], ["O", "4e", 0.33, 0.0162, 0.2605]], "relaxed_in": "r²SCAN", "starting_structure": "a measured one from the Crystallography Open Database"}, "values": {"host_band_gap_eV": 5.28, "stable_charges": null, "transition_levels": [{"charges": "+3/+2", "above_valence_band_eV": null, "below_conduction_band_eV": null}, {"charges": "+2/0", "above_valence_band_eV": null, "below_conduction_band_eV": null}, {"charges": "0/-1", "above_valence_band_eV": null, "below_conduction_band_eV": null}], "formation_energy_with_fermi_level_at_valence_band_top_eV": {"+3": null, "+2": null, "+1": null, "0": 2.94, "-1": 4.87}, "formation_energy_with_fermi_level_in_mid_gap_eV": 2.23, "growth_for_these_energies": {"favours_the_defect": "most", "chemical_potentials_from_elements_at_0_K_eV": {"N": -1.03, "O": -3.42}, "in_equilibrium_with": ["elemental In", "N₂ gas at 1000 K and 1 bar", "solid Sr₄Nb₂O₉ from the Materials Project"]}, "unpaired_electrons": {"+3": null, "+2": null, "0": 1, "-1": 0}, "capture_of_a_carrier": {"charge_before": 0, "captures": "electron", "zero_phonon_line_eV": 3.35, "relaxation_energy_eV": 1.27, "mean_phonon_energy_meV": 54, "huang_rhys_factor": null, "classical_barrier_to_nonradiative_capture_eV": null, "emission_peak_if_radiative_eV": 2.07, "emission_width_at_300_K_eV": 0.7}}, "ground_state": {"method": "r²SCAN", "program": "our DFT code", "energy_above_hull_meV_per_atom": 0, "magnetic_order": "none"}, "notes_on_the_results": {"notes": ["Charges from +3 to −1 were calculated, in a supercell of 80 atoms whose images lie 11.5 Å apart. There, at one mean-value k-point, away from Γ, VASP relaxed 20 defect structures with PBEsol, and then, with r²SCAN, the best at each charge that the defect held. A relaxation stops, often at its first step in the second functional, once it is predicted to gain under 4 meV more in the first or 8 meV in the second, and that gain is counted. One that runs out of steps may have up to 50 meV left. The size correction (after Kumagai and Oba) uses a static permittivity of 23 to 26 by axis. Of three sites it is on the one that is lowest at a charge of −1, by 0.01 and 0.03 eV in PBEsol. Its other charges were started only there, and on another site its levels may differ.", "Aligned by the mean electrostatic potential, HSE06's valence-band top lies 0.75 eV below r²SCAN's, and its conduction-band bottom 0.35 eV above r²SCAN's, whose gap is 4.18 eV with the supercell's settings. Unless it is said below, a deep level stays put while those edges move, so its depth changes by that edge's shift.", "The formation energies and levels are from single points in our DFT code with r²SCAN, at the same k-point, on the structures that VASP relaxed: the perfect cell's and the defect's at charges of +3, +2, +1, 0 and −1. The elements' energies are our DFT code's too, as the chemical potentials are. The structures, the spins, the orbitals that decide which states count and the relaxation that follows a capture are VASP's. So are r²SCAN's own gap and band edges above, and the energy by which the perfect crystal traps a carrier, which therefore compares only roughly with the energies here.", "At a charge of −1, it has 1 Nb at 1.88 Å, 1 In at 2.12 Å and 1 Sr at 2.58 Å, where O had 1 Nb at 1.99 Å, 1 In at 2.16 Å and 1 Sr at 2.54 Å. At a charge of 0, with one unpaired electron and 68% of the atoms' spin on one N, it has 1 Nb at 2.06 Å, 1 In at 2.15 Å and 2 Sr at 2.65 to 2.78 Å, where O had 1 Nb at 1.99 Å, 1 In at 2.16 Å and 2 Sr at 2.54 to 2.78 Å. At a charge of +2, with one unpaired electron and 60% of the atoms' spin on one N, it has 1 O at 1.37 Å, 1 Nb at 2.07 Å and 1 Sr at 2.47 Å, where O had 1 Nb at 1.99 Å, 1 In at 2.16 Å and 1 Sr at 2.54 Å (of which 1 In is now 3.38 Å away), and lies 1.4 Å off the site. At a charge of +3, it has 2 O at 1.43 to 1.51 Å and 1 Nb at 2.04 Å, where O had 1 Nb at 1.99 Å, 1 In at 2.16 Å and 1 Sr at 2.54 Å (of which 1 Sr is now 2.82 Å away and 1 In is now 3.51 Å away), and lies 1.5 Å off the site.", "At a charge of 0 the defect can capture an electron from the conduction-band bottom, which frees 3.35 eV. The atoms then move, by 2.8 amu^½ Å in mass-weighted distance, and give 1.27 eV to phonons, so the emission peaks at 2.07 eV. Of that relaxation, 0.34 eV is the correction for the cell's size, mostly for the ions' polarisation beyond it. The motion and its forces are only those within the cell. By the forces that set off that motion, the phonons' mean energy is 54 meV. That makes the band 0.62 eV wide at half its height in the cold, and 0.70 eV at 300 K. The classical barrier to capture and the Huang–Rhys factor are too sensitive to the small forces that were left on the initial structure to be given. Any error in HSE06's gap passes into these energies. Stiff modes rule the phonons' mean energy, so a Huang–Rhys factor made from it would be a lower bound. The electron is taken from its band's edge, though by this method it first traps itself in this crystal, by 0.60 eV, which would lower the zero-phonon line by as much. In our tests in GaN, this method's emission peaks were 0.15 to 0.9 eV too low.", "N₂ and O₂ are taken as no richer than at 1000 K and 1 bar, and all else is at 0 K. With the Fermi level near enough to the valence-band top, or less than 0.41 eV below the conduction-band bottom, its energy is below zero, so it would form until it had pushed the Fermi level back.", "With two or more holes, this defect may have a lower structure than the search found, since the atoms around it can then bond or move in more ways than were tried. So the values that this is likeliest to change aren't given, and the others are for the structures that were found.", "The remaining notes are on the crystal's structure and ground state.", "Learned potentials relaxed some other structures of this formula and put them higher, and DFT didn't calculate them, so one may still be lower."]}, "run_times": {"this_property": ["Our DFT code, r²SCAN single point, 7 runs: from 15 s (20 atoms, 36 k-points) to 2.2 min (80 atoms, 1 k-point, spin-polarised) on 4 vCPUs, summing to 9.8 min.", "Our DFT code, HSE06 single point with band energies (20 atoms, 24 k-points, bands at 5 k-points): 77 s on 16 vCPUs (AMD EPYC).", "Our DFT code, r²SCAN single point with band energies (20 atoms, 64 k-points, bands at 4 k-points): 15 s on 4 vCPUs (AMD EPYC).", "Our DFT code, r²SCAN DFPT Γ-point phonons, permittivity and Born charges with their ground state (20 atoms, 36 k-points, further k-points of its own for the field's response): 1.8 min on 16 vCPUs (Intel Xeon).", "pydefect, finite-size charge corrections, 24 runs: 2 to 3 s each on 4 vCPUs, summing to 53 s.", "Its runs, timed or not, include those on the perfect crystal, and any on an element, but not those behind its hull of competing phases."]}}